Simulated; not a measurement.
{"formula": "Mg5Au6In", "space_group": "Immm", "property": "relaxed structure and formation energy", "method": {"name": "r²SCAN", "program": "dft", "known_error": "On alloys and other crystals with few anions or none in our tests, it missed measured formation enthalpies by 0.05 eV per atom and volumes by 1.5% on average. Its competing phases and elements may have used any of our builds. Put on one zero, their energies agreed within 0.13 meV per atom in nine of ten, but about one magnetic run in fifty ended in another state."}, "notes": ["A learned potential took the relaxation's first steps, and DFT finished it. No distortion of lower symmetry was looked for, except any that an order of spins or orbitals brings, so the crystal may be unstable against one.", "The values with spin–orbit coupling rest on a further run, with no atom moved. All the others leave it out.", "The hull is built from a list of measured and predicted phases of these elements, in the same method. Most of those were relaxed by a learned potential and then loosely by DFT, which in a few left the potential's cell as it was.", "In our tests the cohesive energies of 22 transition metals missed by 0.4 eV per atom on average, and a compound carries its elements' errors in proportion.", "The states at the Fermi level are averaged over about 0.1 eV.", "A label such as Mg1 counts that element's sites, in the structure's order.", "The formation energy is relative to hcp Mg, fcc Au and tetragonal In.", "Our list of phases has no other structure of this formula, so none was compared."], "values": {"formation_energy_eV_per_atom": -0.55, "energy_above_hull_meV_per_atom": 6, "cohesive_energy_eV_per_atom": 3.17, "band_gap_eV": 0.0, "states_at_fermi_level_per_eV_per_atom": 0.25, "unenhanced_sommerfeld_coefficient_mJ_per_K2_per_mol_of_atoms": 0.59, "density_g_per_cm3": 10.98, "volume_Å3_per_atom": 17.87, "magnetic_order": "none", "formation_energy_with_spin_orbit_eV_per_atom": -0.556, "band_gap_with_spin_orbit_eV": 0.0, "states_at_fermi_level_with_spin_orbit_per_eV_per_atom": 0.25, "dimensions_of_bonding": 3, "is_polar": false, "nearest_neighbours_Å": {"Mg–Au": 2.79, "Au–In": 2.92}, "neighbours": {"Mg1": "8 Au (4 at 2.79 and 4 at 2.88 Å), 4 Mg at 3.29 Å and 2 In at 3.34 Å", "Mg2": "8 Au (2 at 2.80 and 6 at 2.89 Å), 2 In at 3.24 Å and 4 Mg (2 at 3.28 and 2 at 3.34 Å)", "Mg3": "8 Au (4 at 2.81 and 4 at 2.82 Å) and 6 Mg (2 at 3.28, 2 at 3.29 and 2 at 3.34 Å)", "Au1": "6 Mg (2 at 2.79, 2 at 2.81 and 2 at 2.89 Å), 2 In at 2.92 Å and 5 Au (1 at 3.14 and 4 at 3.32 Å)", "Au2": "7 Mg at 2.80 to 2.89 Å, 1 In at 2.94 Å and 5 Au (2 at 3.18, 1 at 3.24 and 2 at 3.32 Å)", "In": "8 Au (4 at 2.92 and 4 at 2.94 Å) and 6 Mg (4 at 3.24 and 2 at 3.34 Å)"}, "lowest_mixture_of_other_formulas": [{"formula": "MgAu", "space_group": "Pm-3m", "share_of_atoms": 0.667, "formation_energy_eV_per_atom": -0.61, "structure_is_from": "the Materials Project"}, {"formula": "Mg2Au3", "space_group": "I4/mmm", "share_of_atoms": 0.208, "formation_energy_eV_per_atom": -0.533, "structure_is_from": "Alexandria"}, {"formula": "AuIn2", "space_group": "Fm-3m", "share_of_atoms": 0.125, "formation_energy_eV_per_atom": -0.312, "structure_is_from": "the Materials Project"}], "energy_above_that_mixture_meV_per_atom": 6}, "structure": {"cell": {"a": 4.625, "b": 6.688, "c": 13.869}, "sites": [["Mg", "2a", 0, 0, 0], ["Mg", "4i", 0, 0, 0.3359], ["Mg", "4j", 0.5, 0, 0.1683], ["Au", "4h", 0, 0.2654, 0.5], ["Au", "8l", 0, 0.242, 0.1714], ["In", "2d", 0.5, 0, 0.5]], "relaxed_in": "r²SCAN", "before_relaxation": {"source": "a calculated one from the Alexandria database", "space_group": "Immm", "cell": {"a": 4.716, "b": 6.656, "c": 14.089}, "sites": [["Mg", "2a", 0, 0, 0], ["Mg", "4i", 0, 0, 0.3356], ["Mg", "4j", 0.5, 0, 0.1684], ["Au", "4h", 0, 0.2642, 0.5], ["Au", "8l", 0, 0.2422, 0.1714], ["In", "2d", 0.5, 0, 0.5]]}}, "notes_on_the_results": {"notes": ["The relaxed crystal is itself among the listed phases, one from Alexandria.", "No lower state came from starting with parallel spins."]}, "run_times": {"relaxation_and_ground_state": ["The learned potential PET-MAD, first guess at the structure, which DFT may not use (12 atoms): 15 s on 4 vCPUs (AMD EPYC).", "r²SCAN single point, 4 runs (12 atoms): from 12 s (144 k-points, light settings) to 20 s (144 k-points, spin-polarised, light settings) on 4 vCPUs (AMD EPYC), summing to 67 s.", "r²SCAN single point (12 atoms, 432 k-points): 11 s on 16 vCPUs (AMD EPYC).", "r²SCAN relaxation, 2 runs (12 atoms): 11 s (200 k-points, 4 steps) and 17 s (432 k-points, 5 steps) on 16 vCPUs (AMD EPYC).", "r²SCAN single point with band energies (12 atoms, 192 k-points, bands at 175 k-points): 19 s on 16 vCPUs (AMD EPYC).", "r²SCAN single point with density of states (12 atoms, 135 k-points, 1,080-point k-mesh for the density of states): 13 s on 16 vCPUs (AMD EPYC).", "r²SCAN+SOC single point with density of states (12 atoms, 135 k-points, 1,080-point k-mesh for the density of states): 51 s on 16 vCPUs (AMD EPYC).", "Together these used 38 vCPU-minutes."]}}